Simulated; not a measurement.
{"formula": "NbSbO4", "space_group": "Pna2_1", "property": "Raman spectrum", "method": {"name": "harmonic modes at Γ, from force constants, Born charges and Raman tensors by perturbation theory in r²SCAN, with Placzek's formula for a powder's areas at 532 nm and 300 K, off resonance", "program": "The DFT code, with our own scripts for the modes, their symmetries and their areas", "known_error": "In our tests on 40 insulators, half of 110 measured Raman lines were met within 1.4%, and nine in ten within 7%; the line of largest area was the one that is measured strongest in 8 of 10 crystals (whose spectra we took from memory), and no efficiency was set against a measured one."}, "notes": ["Strongest means of largest area. Widths aren't calculated, and a narrow line may stand taller.", "Only a few kinds of bond are examined in naming a mode's motion, so it may also stretch others.", "Stability away from Γ wasn't calculated.", "The values leave out spin–orbit coupling.", "The remaining notes are on the crystal's structure and ground state.", "The gap in r²SCAN is typically 20 to 30% too narrow, by our tests."], "caution": "Some of these results are doubtful; see the notes after them.", "structure": {"cell": {"a": 5.567, "b": 4.93, "c": 11.915}, "sites": [["Nb", "4a", 0.1066, 0.014, 0], ["Sb", "4a", 0.0405, 0.4521, 0.253], ["O", "4a", 0.0768, 0.7025, 0.4361], ["O", "4a", 0.138, 0.2188, 0.5373], ["O", "4a", 0.1474, 0.8343, 0.8359], ["O", "4a", 0.1729, 0.1667, 0.1462]], "relaxed_in": "r²SCAN", "starting_structure": "a measured one from the Crystallography Open Database"}, "values": {"lines_allowed_by_symmetry": 69, "strongest_line_cm-1": 592, "strongest_line_percent_of_area": 21, "strongest_line_efficiency_1e-9_per_cm_per_sr": 1500, "total_efficiency_1e-9_per_cm_per_sr": 7300, "lines": [{"frequency_cm-1": 45, "symmetry": "A1", "area_percent_of_strongest": null, "kinetic_energy_and_motion": "Sb 62%, O 20%, Nb 17%"}, {"frequency_cm-1": 48, "symmetry": "A2", "area_percent_of_strongest": null, "kinetic_energy_and_motion": "Sb 52%, Nb 26%, O 22%"}, {"frequency_cm-1": 68, "symmetry": "B2", "area_percent_of_strongest": 28, "kinetic_energy_and_motion": "Sb 80%"}, {"frequency_cm-1": 91, "symmetry": "A2", "area_percent_of_strongest": "<1", "kinetic_energy_and_motion": "Sb 80%"}, {"frequency_cm-1": 92, "symmetry": "A1", "area_percent_of_strongest": 10, "kinetic_energy_and_motion": "Nb 37%, Sb 34%, O 29%"}, {"frequency_cm-1": 94, "symmetry": "B1", "area_percent_of_strongest": 2, "kinetic_energy_and_motion": "Sb 44%, Nb 31%, O 25%"}, {"frequency_cm-1": 100, "symmetry": "A1", "area_percent_of_strongest": 10, "kinetic_energy_and_motion": "O 48%, Sb 29%, Nb 23%"}, {"frequency_cm-1": 110, "symmetry": "A2", "area_percent_of_strongest": 10, "kinetic_energy_and_motion": "Nb 52%, Sb 41%"}, {"frequency_cm-1": 119, "symmetry": "B1", "area_percent_of_strongest": "<1", "kinetic_energy_and_motion": "O 85%"}, {"frequency_cm-1": 125, "symmetry": "B2", "area_percent_of_strongest": 2, "kinetic_energy_and_motion": "Nb 47%, Sb 43%"}, {"frequency_cm-1": 128, "symmetry": "A1", "area_percent_of_strongest": 4, "kinetic_energy_and_motion": "O 78%, Sb 16%"}, {"frequency_cm-1": 133, "symmetry": "B1", "area_percent_of_strongest": 1, "kinetic_energy_and_motion": "Sb 40%, Nb 38%, O 22%"}, {"frequency_cm-1": 143, "symmetry": "A2", "area_percent_of_strongest": 17, "kinetic_energy_and_motion": "Sb 52%, Nb 36%"}, {"frequency_cm-1": 148, "symmetry": "B1", "area_percent_of_strongest": 2, "kinetic_energy_and_motion": "O 49%, Sb 42%"}, {"frequency_cm-1": 151, "symmetry": "B2", "area_percent_of_strongest": "<1", "kinetic_energy_and_motion": "O 55%, Sb 40%"}, {"frequency_cm-1": 169, "symmetry": "A2", "area_percent_of_strongest": 24, "kinetic_energy_and_motion": "O 77%"}, {"frequency_cm-1": 184, "symmetry": "B1", "area_percent_of_strongest": "<1", "kinetic_energy_and_motion": "O 43%, Sb 30%, Nb 27%"}, {"frequency_cm-1": 196, "symmetry": "A1", "area_percent_of_strongest": 15, "kinetic_energy_and_motion": "Sb 62%, O 34%"}, {"frequency_cm-1": 197, "symmetry": "B2", "area_percent_of_strongest": 3, "kinetic_energy_and_motion": "O 54%, Sb 36%"}, {"frequency_cm-1": 200, "symmetry": "B1", "area_percent_of_strongest": 3, "kinetic_energy_and_motion": "Sb 56%, O 36%"}, {"frequency_cm-1": 201, "symmetry": "A1", "area_percent_of_strongest": 4, "kinetic_energy_and_motion": "O 81%, Nb 19%"}, {"frequency_cm-1": 211, "symmetry": "A2", "area_percent_of_strongest": 1, "kinetic_energy_and_motion": "O 69%, Sb 20%"}, {"frequency_cm-1": 222, "symmetry": "B2", "area_percent_of_strongest": 4, "kinetic_energy_and_motion": "Nb 45%, O 35%, Sb 20%"}, {"frequency_cm-1": 236, "symmetry": "B2", "area_percent_of_strongest": 6, "kinetic_energy_and_motion": "O 70%, Nb 20%"}, {"frequency_cm-1": 240, "symmetry": "A2", "area_percent_of_strongest": 7, "kinetic_energy_and_motion": "O 59%, Nb 27%"}, {"frequency_cm-1": 241, "symmetry": "A1", "area_percent_of_strongest": 21, "kinetic_energy_and_motion": "O 79%"}, {"frequency_cm-1": 247, "symmetry": "B1", "area_percent_of_strongest": 2, "kinetic_energy_and_motion": "O 63%, Nb 28%"}, {"frequency_cm-1": 247, "symmetry": "B2", "area_percent_of_strongest": 2, "kinetic_energy_and_motion": "O 69%, Nb 28%"}, {"frequency_cm-1": 260, "symmetry": "A2", "area_percent_of_strongest": "<1", "kinetic_energy_and_motion": "O 52%, Nb 44%"}, {"frequency_cm-1": 264, "symmetry": "A1", "area_percent_of_strongest": 34, "kinetic_energy_and_motion": "O 80%, Nb 16%"}, {"frequency_cm-1": 267, "symmetry": "B1", "area_percent_of_strongest": 6, "kinetic_energy_and_motion": "O 92%"}, {"frequency_cm-1": 289, "symmetry": "A1", "area_percent_of_strongest": 7, "kinetic_energy_and_motion": "Nb 53%, O 36%"}, {"frequency_cm-1": 289, "symmetry": "B1", "area_percent_of_strongest": 1, "kinetic_energy_and_motion": "O 83%, Nb 15%"}, {"frequency_cm-1": 290, "symmetry": "B2", "area_percent_of_strongest": 2, "kinetic_energy_and_motion": "O 82%"}, {"frequency_cm-1": 307, "symmetry": "A1", "area_percent_of_strongest": 15, "kinetic_energy_and_motion": "O 73%, Sb 17%"}, {"frequency_cm-1": 317, "symmetry": "B1", "area_percent_of_strongest": 6, "kinetic_energy_and_motion": "O 48%, Nb 38%"}, {"frequency_cm-1": 330, "symmetry": "A2", "area_percent_of_strongest": "<1", "kinetic_energy_and_motion": "O 76%, Nb 16%"}, {"frequency_cm-1": 335, "symmetry": "A2", "area_percent_of_strongest": "<1", "kinetic_energy_and_motion": "O 80%"}, {"frequency_cm-1": 338, "symmetry": "A1", "area_percent_of_strongest": 7, "kinetic_energy_and_motion": "O 56%, Nb 41%; stretches Nb–O"}, {"frequency_cm-1": 339, "symmetry": "B2", "area_percent_of_strongest": 5, "kinetic_energy_and_motion": "O 65%, Nb 28%"}, {"frequency_cm-1": 363, "symmetry": "A2", "area_percent_of_strongest": "<1", "kinetic_energy_and_motion": "O 80%, Nb 17%"}, {"frequency_cm-1": 382, "symmetry": "A1", "area_percent_of_strongest": 11, "kinetic_energy_and_motion": "O 96%"}, {"frequency_cm-1": 384, "symmetry": "B1", "area_percent_of_strongest": 3, "kinetic_energy_and_motion": "O 90%"}, {"frequency_cm-1": 384, "symmetry": "B2", "area_percent_of_strongest": 8, "kinetic_energy_and_motion": "O 59%, Nb 38%"}, {"frequency_cm-1": 393, "symmetry": "B2", "area_percent_of_strongest": 1, "kinetic_energy_and_motion": "O 97%"}, {"frequency_cm-1": 406, "symmetry": "A2", "area_percent_of_strongest": 1, "kinetic_energy_and_motion": "O 91%"}, {"frequency_cm-1": 417, "symmetry": "B2", "area_percent_of_strongest": 2, "kinetic_energy_and_motion": "O 93%"}, {"frequency_cm-1": 418, "symmetry": "B1", "area_percent_of_strongest": 1, "kinetic_energy_and_motion": "O 84%; stretches Nb–O"}, {"frequency_cm-1": 427, "symmetry": "A2", "area_percent_of_strongest": "<1", "kinetic_energy_and_motion": "O 85%"}, {"frequency_cm-1": 479, "symmetry": "A1", "area_percent_of_strongest": 8, "kinetic_energy_and_motion": "O 93%"}, {"frequency_cm-1": 481, "symmetry": "B1", "area_percent_of_strongest": 1, "kinetic_energy_and_motion": "O 95%"}, {"frequency_cm-1": 483, "symmetry": "B2", "area_percent_of_strongest": 2, "kinetic_energy_and_motion": "O 98%; stretches Nb–O"}, {"frequency_cm-1": 489, "symmetry": "A1", "area_percent_of_strongest": 4, "kinetic_energy_and_motion": "O 96%; stretches Nb–O"}, {"frequency_cm-1": 508, "symmetry": "A2", "area_percent_of_strongest": 12, "kinetic_energy_and_motion": "O 96%; stretches Nb–O"}, {"frequency_cm-1": 511, "symmetry": "B2", "area_percent_of_strongest": 1, "kinetic_energy_and_motion": "O 96%; stretches Nb–O"}, {"frequency_cm-1": 531, "symmetry": "A2", "area_percent_of_strongest": 5, "kinetic_energy_and_motion": "O 91%; stretches Nb–O"}, {"frequency_cm-1": 592, "symmetry": "A1", "area_percent_of_strongest": 100, "kinetic_energy_and_motion": "O 95%; stretches Nb–O"}, {"frequency_cm-1": 594, "symmetry": "B1", "area_percent_of_strongest": 5, "kinetic_energy_and_motion": "O 94%; stretches Nb–O"}, {"frequency_cm-1": 608, "symmetry": "A2", "area_percent_of_strongest": "<1", "kinetic_energy_and_motion": "O 96%; stretches Nb–O"}, {"frequency_cm-1": 613, "symmetry": "B2", "area_percent_of_strongest": 2, "kinetic_energy_and_motion": "O 94%; stretches Nb–O"}, {"frequency_cm-1": 626, "symmetry": "A2", "area_percent_of_strongest": 8, "kinetic_energy_and_motion": "O 95%; stretches Nb–O"}, {"frequency_cm-1": 651, "symmetry": "B2", "area_percent_of_strongest": 1, "kinetic_energy_and_motion": "O 93%; stretches Nb–O"}, {"frequency_cm-1": 653, "symmetry": "B1", "area_percent_of_strongest": 1, "kinetic_energy_and_motion": "O 94%; stretches Nb–O"}, {"frequency_cm-1": 693, "symmetry": "A1", "area_percent_of_strongest": 20, "kinetic_energy_and_motion": "O 85%; stretches Nb–O"}, {"frequency_cm-1": 707, "symmetry": "B1", "area_percent_of_strongest": 4, "kinetic_energy_and_motion": "O 85%; stretches Nb–O"}, {"frequency_cm-1": 745, "symmetry": "A1", "area_percent_of_strongest": 4, "kinetic_energy_and_motion": "O 98%; stretches Nb–O"}, {"frequency_cm-1": 800, "symmetry": "B1", "area_percent_of_strongest": 2, "kinetic_energy_and_motion": "O 89%; stretches Nb–O"}, {"frequency_cm-1": 899, "symmetry": "B2", "area_percent_of_strongest": "<1", "kinetic_energy_and_motion": "O 98%; stretches Nb–O"}, {"frequency_cm-1": 899, "symmetry": "A2", "area_percent_of_strongest": "<1", "kinetic_energy_and_motion": "O 98%; stretches Nb–O"}], "optical_modes_by_where_symmetry_allows_them": {"Raman": "18A2", "Raman and infrared": "17A1 + 17B1 + 17B2"}, "mean_electronic_permittivity": 5.63}, "ground_state": {"method": "r²SCAN", "program": "dft", "energy_above_hull_meV_per_atom": 0, "magnetic_order": "none"}, "notes_on_the_results": {"notes": ["Its lines under 50 cm⁻¹ aren't counted among the strongest, in the shares or in the efficiencies. They lie close to the laser's own line, and their areas go nearly as the inverse square of an unsure frequency. As calculated, and in percent of the strongest line above 50 cm⁻¹, those areas are 11 at 45 and under 1 at 48 cm⁻¹.", "In the vibration at 592 cm⁻¹, with the largest move of an atom taken as 0.1 Å, the first-order changes of length include −0.07 to +0.11 Å for Nb–O (1.84 to 2.16 Å long, and changing most at 1.89) and −0.02 to +0.09 Å for Sb–O (2.02 to 2.08 Å long, and changing most at 2.02).", "For the three strongest lines above 50 cm⁻¹, the sites with at least 15% of the kinetic energy are: O1 (47%) and O3 (35%) in the A1 line at 592 cm⁻¹; O2 (34%), O1 (32%) and Nb (16%) in the A1 line at 264 cm⁻¹; Sb (80%) in the B2 line at 68 cm⁻¹. An element's sites are numbered in the structure's order.", "Polar modes are given at their transverse frequencies, with only the Raman area that is scattered within about 15 cm⁻¹ of those. Their longitudinal and oblique waves scatter at other frequencies, up to 908 cm⁻¹, and are left out of the lines, the total and the shares."]}, "run_times": {"this_property": ["r²SCAN DFPT Γ-point phonons, permittivity and Born charges with their ground state (24 atoms, 24 k-points, further k-points of its own for the field's response): 3.2 min on 16 vCPUs (Intel Xeon).", "r²SCAN DFPT Γ-point phonons with their ground state (24 atoms, 120 k-points): 7.3 min on 16 vCPUs (Intel Xeon).", "r²SCAN DFPT Raman tensors and χ⁽²⁾ with their ground state (24 atoms, 24 k-points, 40-point k-mesh for the density and further k-points of its own for the field's response): 79 s on 16 vCPUs (AMD EPYC).", "Together these used 3.1 vCPU-hours."]}}